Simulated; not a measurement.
{"formula": "Sr2NdCu2NbO8", "space_group": "I4/mcm", "property": "electric field gradients and quadrupole couplings", "method": {"name": "r²SCAN+U (U = 3 eV on Cu)", "program": "our DFT code", "known_error": "In our tests on 74 crystals, none a known magnet or with a U, 83 quadrupole couplings lay typically 10% from the measured ones, but small ones can be far off, and in four salts with nearly degenerate d orbitals Fe's Mössbauer splittings were mostly 1.6 to 3 times too large."}, "notes": ["The gradients are for atoms at rest. Vzz is the tensor's principal value of largest size. A coupling is the size of eQVzz/h, for the isotope's tabulated quadrupole moment Q (Stone, IAEA, INDC(NDS)-0833, 2021). A site's number counts its element's sites in the structure's order.", "The gradients are those of the magnetic state, whose order, uneven filling of the orbitals or slight distortion can give a site a gradient or an asymmetry that the structure's symmetry forbids. Where it makes a site's atoms differ, the largest is given. An NQR line leaves out the hyperfine field of that order, which would split it.", "Any hyperfine field from the 4f moments of Nd is left out.", "The remaining notes are on the crystal's structure and ground state.", "Nd is calculated as trivalent, with its 4f electrons held in the core, so their moment and levels are left out. Its PAW file is pslibrary's, regenerated with an added f projector that was set by agreement with VASP.", "In our tests on ten oxides and oxychlorides of divalent Cu, the gap in r²SCAN with a U missed measured ones by 0.4 eV on average, and was from 1.0 too narrow to 0.4 too wide.", "r²SCAN+U can choose the wrong magnetic order, or give one to a crystal that really has none."], "caution": "The crystal's structure or ground state is in some doubt; see the notes after the results.", "values": {"sites": {"Sr": {"Vzz_1e21_V_per_m2": 1.56, "asymmetry": 0.31, "isotope": "87Sr", "quadrupole_coupling_size_MHz": 11.5, "highest_NQR_line_MHz": 1.91}, "Nd": {"Vzz_1e21_V_per_m2": null}, "Cu": {"Vzz_1e21_V_per_m2": -12.5, "asymmetry": 0.0, "Vzz_axis": "along c", "isotope": "63Cu", "quadrupole_coupling_size_MHz": 66.4, "highest_NQR_line_MHz": 33.2}, "Nb": {"Vzz_1e21_V_per_m2": -11.3, "asymmetry": 0.0, "isotope": "93Nb", "quadrupole_coupling_size_MHz": 87.2, "highest_NQR_line_MHz": 14.5}, "O1": {"Vzz_1e21_V_per_m2": -1.22, "asymmetry": 0.0, "isotope": "17O", "quadrupole_coupling_size_MHz": 0.753, "highest_NQR_line_MHz": 0.226}, "O2": {"Vzz_1e21_V_per_m2": -1.53, "asymmetry": 0.79, "isotope": "17O", "quadrupole_coupling_size_MHz": 0.949, "highest_NQR_line_MHz": 0.26}, "O3": {"Vzz_1e21_V_per_m2": 9.73, "asymmetry": 0.29, "isotope": "17O", "quadrupole_coupling_size_MHz": 6.02, "highest_NQR_line_MHz": 1.78}}}, "structure": {"cell": {"a": 5.496, "c": 23.461}, "sites": [["Sr", "8g", 0, 0.5, 0.099], ["Nd", "4b", 0, 0.5, 0.25], ["Cu", "8f", 0, 0, 0.1769], ["Nb", "4c", 0, 0, 0], ["O", "8f", 0, 0, 0.0829], ["O", "8h", 0.1858, 0.6858, 0], ["O", "16l", 0.2483, 0.7483, 0.3157]], "relaxed_in": "r²SCAN+U (U = 3 eV on Cu)", "starting_structure": "a calculated one from the Open Quantum Materials Database"}, "ground_state": {"method": "r²SCAN+U", "program": "our DFT code", "energy_above_hull_meV_per_atom": 0, "magnetic_order_without_4f_moments": "antiferromagnetic"}, "notes_on_the_results": {"notes": ["In 10²¹ V/m², Vzz comes out as −8.42 (asymmetry 0.00) at Nd. That isn't given as a value, since the 4f electrons are frozen as a round shell, which leaves out their own gradient.", "By Löwdin's projections, Cu's d orbitals hold 9.32 electrons, and dxy + dx²−y² − (dxz + dyz)/2 − dz² is −0.55, with z along the axis of Vzz. These counts move charge from anions to cations, so they compare only between sites with like neighbours, and to about 0.03 electron. A positive imbalance makes Vzz more positive, but uneven p orbitals, which aren't counted, often outweigh it.", "The remaining notes are on the crystal's structure and ground state.", "The electrons with a U may settle in several states, and this is the lowest that a search found in this cell."]}, "run_times": {"this_property": ["Our DFT code, r²SCAN+U single point with electric field gradients (28 atoms, 100 k-points, spin-polarised): 39 s on 16 vCPUs (AMD EPYC).", "Our DFT code, r²SCAN+U single point (28 atoms, 100 k-points, spin-polarised): 51 s on 16 vCPUs (AMD EPYC).", "Together these used 24 vCPU-minutes."]}}